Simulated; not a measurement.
{"formula": "LaPd4Se2", "space_group": "P4_2/mnm", "property": "relaxed structure and formation energy", "method": {"name": "r²SCAN", "program": "dft", "known_error": "On compounds other than oxides and halides in our tests, it missed measured formation enthalpies by 0.06 eV per atom and volumes by 1.6% on average. Its competing phases and elements may have used any of our builds. Put on one zero, their energies agreed within 0.13 meV per atom in nine of ten, but about one magnetic run in fifty ended in another state."}, "notes": ["A learned potential took the relaxation's first steps, and DFT finished it. No distortion of lower symmetry was looked for, except any that an order of spins or orbitals brings, so the crystal may be unstable against one.", "The hull is built from a list of measured and predicted phases of these elements, in the same method. Most of those were relaxed by a learned potential and then loosely by DFT, which in a few left the potential's cell as it was.", "In our tests the cohesive energies of 22 transition metals missed by 0.4 eV per atom on average, and a compound carries its elements' errors in proportion.", "The states at the Fermi level are averaged over about 0.1 eV.", "Our list of phases has no other structure of this formula, so none was compared."], "values": {"formation_energy_eV_per_atom": -0.83, "energy_above_hull_meV_per_atom": 71, "cohesive_energy_eV_per_atom": 4.46, "band_gap_eV": 0.0, "states_at_fermi_level_per_eV_per_atom": 0.51, "unenhanced_sommerfeld_coefficient_mJ_per_K2_per_mol_of_atoms": 1.2, "density_g_per_cm3": 9.37, "volume_Å3_per_atom": 18.28, "magnetic_order": "none", "dimensions_of_bonding": 3, "is_polar": false, "nearest_neighbours_Å": {"Pd–Se": 2.59, "La–Se": 3.14}, "neighbours": {"La": "6 Se (2 at 3.14 and 4 at 3.18 Å) and 12 Pd (4 at 3.35 and 8 at 3.53 Å) [LaSe₆ octahedron, angles 82 to 98°]", "Pd": "3 Se (2 at 2.59 and 1 at 2.68 Å), 6 Pd (1 at 2.77, 1 at 2.82 and 4 at 2.89 Å) and 3 La (1 at 3.35 and 2 at 3.53 Å)", "Se": "6 Pd (4 at 2.59 and 2 at 2.68 Å) and 3 La (1 at 3.14 and 2 at 3.18 Å)"}, "lowest_mixture_of_other_formulas": [{"formula": "La2Se3", "space_group": "Pnma", "share_of_atoms": 0.357, "formation_energy_eV_per_atom": -2.348, "structure_is_by_analogy": true}, {"formula": "Pd4Se", "space_group": "P-42_1c", "share_of_atoms": 0.357, "formation_energy_eV_per_atom": -0.174, "structure_is_from": "the Materials Project"}, {"formula": "Pd", "share_of_atoms": 0.286}], "energy_above_that_mixture_meV_per_atom": 71}, "structure": {"cell": {"a": 7.821, "c": 4.185}, "sites": [["La", "2a", 0, 0, 0], ["Pd", "8i", 0.1503, 0.5995, 0], ["Se", "4f", 0.2838, 0.2838, 0]], "relaxed_in": "r²SCAN", "before_relaxation": {"source": "a calculated one from the Alexandria database", "space_group": "P4_2/mnm", "cell": {"a": 7.842, "c": 4.237}, "sites": [["La", "2a", 0, 0, 0], ["Pd", "8i", 0.1532, 0.5962, 0], ["Se", "4f", 0.2829, 0.2829, 0]]}}, "notes_on_the_results": {"notes": ["Through its 6 Se, La shares edges with 2 La and 12 Pd, and corners with 8 La (La–Se–La 139°) and 12 Pd. Through its 3 Se, Pd shares edges with 3 La and 1 Pd, and corners with 3 La and 13 Pd (Pd–Se–Pd 66 to 151°).", "The formation energy is relative to double hcp La, fcc Pd (ferromagnetic in r²SCAN, unlike the real metal; the moments lower that metal by about 10 meV per Pd atom) and trigonal Se.", "No lower state came from starting with parallel spins."]}, "run_times": {"relaxation_and_ground_state": ["The learned potential PET-MAD, first guess at the structure, which DFT may not use (14 atoms): 16 s on 4 vCPUs (AMD EPYC).", "r²SCAN single point, 5 runs (14 atoms): from 13 s (32 k-points, spin-polarised) to 24 s (350 k-points) on 4 vCPUs, summing to 91 s.", "r²SCAN relaxation (14 atoms, 160 k-points, 6 steps): 9 s on 16 vCPUs (AMD EPYC).", "r²SCAN single point with band energies (14 atoms, 180 k-points, bands at 108 k-points): 12 s on 16 vCPUs (AMD EPYC).", "Together these used 13 vCPU-minutes."]}}